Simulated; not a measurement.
{"formula": "Sc2IrO6", "space_group": "P4_2/mnm", "property": "magnetocrystalline anisotropy and orbital moments", "method": {"name": "r²SCAN with spin–orbit coupling, in the projected form, by second variation", "program": "dft", "known_error": "Our tests hardly cover such a crystal, and so don't give its error. r²SCAN has no unique form for spins that can tilt. On 60 random magnets with small cells, in the DFT code but with older PAW data and coarser k-meshes, the spin–orbit part in its multicollinear form, which we trust less, differed from the projected form's by a median of 21%, and had the other sign for 6. In the projected form, second variation came within 10% of self-consistent runs for 56 of the 58 of those that had both."}, "notes": ["These values belong to the calculated collinear order, which may well not be the real one, and another order would have others.", "With so heavy an element, second variation can be a third off a self-consistent result.", "With 4d and 5d ions we have set three insulators against measurements, whose sizes are uncertain by a factor of two or three. For SrRu₂O₆ and NaOsO₃ r²SCAN gave the measured easy axis, but a smaller size, by up to about five times, or fifteen with canting left out. For (NH₄)₂ReF₆, with rubidium standing in for its ammonium, it gave about twice the size that a powder's susceptibility suggests, and the other sign.", "The anisotropy is for 0 K, and includes the dipolar energy. We haven't tested the orbital moments against measurements.", "An element's sites are numbered as they come in the structure.", "The remaining notes are on the crystal's structure and ground state.", "The ground state's band edges weren't searched for again with spin–orbit coupling, so its gap with that may be too wide. The ground state's two gaps alone don't show whether spin–orbit coupling has inverted the bands.", "The magnetic orders were compared without spin–orbit coupling, which is strong on Ir, and can change which is lowest.", "r²SCAN can choose the wrong magnetic order, or give one to a crystal that really has none."], "caution": "The crystal's structure or ground state is in some doubt; see the notes after the results.", "values": {"anisotropy_constant_MJ_per_m3": -6.74, "anisotropy_energy_meV_per_magnetic_atom": -4.4, "easy_plane_at_right_angles_to": "c", "direction_is_clear_of_the_known_error": null, "orbital_moments_μB": {"spins along c": {"Ir": -0.008, "O1": 0.024, "O2": 0.005}, "spins along [1 −1 0]": {"Ir": -0.03, "O1": 0.002, "O2": 0.012}}}, "structure": {"cell": {"a": 4.741, "c": 9.351}, "sites": [["Sc", "4e", 0, 0, 0.3332], ["Ir", "2a", 0, 0, 0], ["O", "4f", 0.2887, 0.2887, 0], ["O", "8j", 0.3097, 0.3097, 0.3467]], "relaxed_in": "r²SCAN", "starting_structure": "a calculated one from the Alexandria database"}, "ground_state": {"method": "r²SCAN", "program": "dft", "energy_above_hull_meV_per_atom": 47, "magnetic_order": "antiferromagnetic"}, "notes_on_the_results": {"notes": ["In the calculated order, spins are opposed in all of the Ir–Ir pairs at 4.74 Å and in half at 5.75 Å. The real crystal's pattern can be another.", "These values may be far off, even in sign, since it is an insulator whose Ir has a d orbital of the minority spin that is 55% full.", "Spin–orbit coupling is added to the collinear state by second variation. In r²SCAN the spin moments within atomic spheres are Ir ±1.11, O1 ±0.13, O2 ±0.17 μB. Without spin–orbit coupling, and on a rough k-mesh, the gap is about 0.4 eV.", "The spins come out lying in the plane at right angles to c. Along c they cost 4.42 meV per magnetic atom more, so K = −6.74 MJ/m³, to within about 0.04 from the k-points and their smearing. Within the plane, [1 −1 0] is easier than [110] by 0.81 meV per magnetic atom. The order has less symmetry than the crystal, and these directions are for one of its domains.", "In meV per magnetic atom, the energy along [1 −1 0] less that along c is made of −4.43 from spin–orbit coupling in second variation and +0.01 from the dipolar fields between the atoms (without a sample's shape). Half the change in each element's spin–orbit energy is Sc +0.00, Ir −2.96, O −0.06. That splits what two elements cause together equally between them, and would add up to the first part if second order were exact.", "Orbital moments are means over a site's atoms, projected on orthogonalised (Löwdin) atomic orbitals, in second variation, and positive where parallel to the atom's spin.", "The dipolar part is summed over the spin density of the run without spin–orbit coupling. It leaves out each atom's field on itself, taking an atom to be all the points that lie nearest to it.", "In its projected form, r²SCAN sees the spin density only along the direction that is being tested, so a tilt of the spins away from that direction has no exchange field.", "The finest k-mesh has 256 points, with a smearing of 0.05 eV. The directions are compared by their free energies at that smearing. The PAW data and the cutoff, of 627 eV, are the defaults of the DFT code.", "The remaining notes are on the crystal's structure and ground state.", "Without a U, the gap in r²SCAN of a compound with moments on an open d shell can be several times too narrow."]}, "run_times": {"this_property": ["r²SCAN single point (36 atoms, 32 k-points, spin-polarised): 19 s on 8 vCPUs (Intel Xeon).", "NumPy and SciPy, dipolar sum over the spin density: 15 s on 8 vCPUs (Intel Xeon).", "r²SCAN single point with force-theorem magnetic anisotropy, continued from the converged state, 2 runs (36 atoms, 32 k-points, spin-polarised): 83 s and 3.7 min (256-point k-mesh for the non-self-consistent bands) on 8 vCPUs (Intel Xeon).", "Together these used 45 vCPU-minutes."]}}